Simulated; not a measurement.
{"material": "Pm-3m FeCo(110) on Fm-3m Fe₃Al(110)", "family": "joints between two conductors", "design": {"substrate": "Fe3Al", "film": "FeCo", "fit": 1}, "method": "One abrupt interface between two stoichiometric slabs in vacuum, at 0 K, with the film strained to the substrate. Indices are on the axes of each space group's standard setting. Each crystal was relaxed beforehand in r²SCAN+rVV10 in VASP. The learned potential PET-MAD ranked its faces and endings, and with D3 chose the arrangement, and but for magnetic metals and some other magnets set the film's thinning and inner displacements and each slab's far face, which DFT holds as they are. r²SCAN+rVV10 in our DFT code (PAW, 480 eV, dipole correction) relaxed up to 6 Å on each side of the interface, and the same atoms of each slab alone, for up to three pairs of endings. The values are those of the pair with the highest work of separation less the cost of its two cuts, which is the potential's less what the bare slabs gain in DFT.", "check_against_measurements": {"summary": "The works were compared with published values for 30 pairs. The 6 pairs of solid elements, whose values rest on estimated surface energies, were 0.27 J/m² off (root mean square), but the 24 of a metal on a carbide, nitride or boride, mostly measured as liquid drops and then raised by 28% (the median by which the solid metals' calculated surface energies exceed their liquids' measured surface tensions), were 1.3 J/m² too high on average, and their differences hardly beat predicting none (1.15 against 1.26 J/m²). The work functions of 41 faces, nearly all of elements, were 0.31 eV off, and 0.11 eV too low on average. Works between other compounds, and the distance, are unchecked. About a fifth of the library was added after this comparison: most of its magnets, ordered alloys and semimetals, every crystal of over 24 atoms, and those with Pr, Nd or a noble gas.", "properties": {"work of separation": {"bar": "missed, with an error in a change of 1.18 J/m², against a bar of 0.45 and 1.44 for predicting no change", "least_change_taken_as_resolved": "1.45 J/m²"}, "contact potential": {"bar": "missed, with an error in a change of 0.41 eV, against a bar of 0.30 and 0.82 for predicting no change", "least_change_taken_as_resolved": "0.45 eV"}}}, "warnings": ["r²SCAN often makes a magnetic metal's moments too large, as it may Fe₃Al's.", "Only one relative direction of the two magnets' spins was tried, with their net moments parallel.", "Nothing tests how far the two crystals would react in time, or whether this interface could be grown. Other faces, endings or oxygen contents can give very different values."], "substrate": {"formula": "Fe3Al", "space_group": "Fm-3m", "lattice_lengths_A": [5.755, 5.755, 5.755], "face": "(110)", "cells_in_the_ending": 1, "outer_planes_before_relaxing": "Fe₃Al, Fe₃Al at 2.0 Å", "on_the_relaxed_bare_face": "each element's outermost atom lies at a depth of 0.0 Å for Fe and 0.0 Å for Al", "bare_work_function_eV": 4.83}, "film": {"formula": "FeCo", "space_group": "Pm-3m", "lattice_lengths_A": [2.828, 2.828, 2.828], "face": "(110)", "cells_in_the_ending": 1, "outer_planes_before_relaxing": "FeCo, FeCo at 2.0 Å", "on_the_relaxed_bare_face": "each element's outermost atom lies at a depth of 0.0 Å for Fe and 0.1 Å for Co", "note": "The lattice lengths are the unstrained crystal's, and the bare levels the strained film's.", "bare_work_function_eV": 4.99}, "fit": "2 cells of FeCo(110) on 1 of Fe₃Al(110), with [1-10] along [1-10], in 23.4 Å² and 48 atoms; the film is strained by +1.8% and +1.8% in the plane and −1.9% along its normal", "values": {"work_of_separation_J_per_m2": 5.47, "shortest_distance_across_A": 2.43, "contact_potential_eV": 0.16}, "standard_errors": {}, "definitions": {"work_of_separation_J_per_m2": "The energy to part the interface into two relaxed slabs, with the film still strained.", "shortest_distance_across_A": "The shortest distance between an atom of the substrate and one of the film.", "contact_potential_eV": "The film's work function less the substrate's, on the bare faces that join."}, "search": ["the learned potential PET-MAD, with D3's dispersion, relaxed 32 placings, and has a work of separation of 7.13 J/m² for this one", "Fe₃Al ends, before relaxing and in one cell of its face, in Fe₃Al, Fe₃Al at 2.0 Å", "FeCo ends, before relaxing and in one cell of its face, in FeCo, FeCo at 2.0 Å", "the potential has no spin, and was given Cr in place of Fe and Ni in place of Co", "in the search, magnetic Fe₃Al kept its bulk's structure throughout", "in the search, ferromagnetic FeCo kept its bulk's structure throughout"], "other_endings": [], "bonding": "shortest distance across 2.43 Å (Fe–Fe, the film's atom first); contacts within 1.17 times their covalent radii and 0.7 Å of both atoms' shortest: Fe–Fe 25.6 per nm² at 2.43–2.87 Å, Co–Al 8.5 per nm² at 2.48 Å, Co–Fe 25.6 per nm² at 2.50–2.86 Å, Fe–Al 8.5 per nm² at 2.82 Å", "magnetism": ["bulk Fe₃Al is ferromagnetic, with 2.6 µB on Fe and 7.3 µB for each formula unit, which came lowest from 10 collinear starts in VASP's r²SCAN before it was relaxed, by 131 meV for each magnetic atom; longer and non-collinear orders weren't tried, and the real crystal's may differ", "in our DFT code's spheres, which differ from VASP's, its magnetic atoms nearest the interface have 2.6 to 2.7 µB on Fe, against 2.7 to 2.9 µB on Fe at the bare face; inside the slab they have 2.6 µB on Fe", "with spins started as in the bulk, the joined cell has 101.6 µB, and its parts 103.3"], "moments_of_the_structures_atoms_bohr_magnetons": [2.86, 2.86, 2.86, -0.13, 2.62, 2.56, 2.56, -0.11, 2.62, 2.61, 2.61, -0.11, 2.61, 2.59, 2.59, -0.11, 2.6, 2.59, 2.59, -0.11, 2.72, 2.57, 2.57, -0.11, 3.15, 1.99, 3.07, 1.95, 3.09, 1.95, 3.09, 1.95, 3.08, 1.94, 2.94, 1.84, 3.15, 1.99, 3.07, 1.95, 3.09, 1.95, 3.09, 1.95, 3.07, 1.94, 2.98, 1.84], "structure": {"cell_A": [[4.069, 0.0, 0.0], [0.0, 5.755, 0.0], [0.0, 0.0, 35.84]], "symbols": "Fe Fe Fe Al Fe Fe Fe Al Fe Fe Fe Al Fe Fe Fe Al Fe Fe Fe Al Fe Fe Fe Al Fe Co Fe Co Fe Co Fe Co Fe Co Fe Co Fe Co Fe Co Fe Co Fe Co Fe Co Fe Co", "substrate_atoms": 24, "positions_from_the_learned_potential_A": [[2.03, 2.88, 7.01], [0.0, 4.32, 7.01], [0.0, 1.44, 7.01], [2.03, 0.0, 7.01], [0.0, 0.0, 9.04], [2.03, 1.44, 9.04], [2.03, 4.32, 9.04], [0.0, 2.88, 9.04], [2.03, 2.88, 11.08], [0.0, 4.32, 11.08], [0.0, 1.44, 11.08], [2.03, 0.0, 11.08], [0.0, 0.0, 13.11], [2.03, 1.44, 13.11], [2.03, 4.32, 13.11], [0.0, 2.88, 13.11], [2.03, 2.88, 15.15], [0.0, 4.32, 15.15], [0.0, 1.44, 15.15], [2.03, 0.0, 15.15], [0.0, 0.0, 17.18], [2.03, 1.44, 17.18], [2.03, 4.32, 17.18], [0.0, 2.88, 17.18], [0.0, 2.88, 28.83], [2.04, 4.31, 28.83], [2.04, 2.88, 26.87], [0.0, 4.31, 26.87], [0.0, 2.88, 24.91], [2.04, 4.31, 24.91], [2.04, 2.88, 22.95], [0.0, 4.31, 22.95], [0.0, 2.88, 20.99], [2.04, 4.31, 20.99], [2.04, 2.88, 19.02], [0.0, 4.31, 19.02], [0.0, 5.75, 28.83], [2.04, 1.44, 28.83], [2.04, 5.75, 26.87], [0.0, 1.44, 26.87], [0.0, 5.75, 24.91], [2.04, 1.44, 24.91], [2.04, 5.75, 22.95], [0.0, 1.44, 22.95], [0.0, 5.75, 20.99], [2.04, 1.44, 20.99], [2.04, 5.75, 19.02], [0.0, 1.44, 19.02]], "relaxed_positions_A": [[2.03, 2.88, 7.01], [0.0, 4.32, 7.01], [0.0, 1.44, 7.01], [2.03, 0.0, 7.01], [0.0, 0.0, 9.04], [2.03, 1.44, 9.04], [2.03, 4.32, 9.04], [0.0, 2.88, 9.04], [2.03, 2.88, 11.08], [0.0, 4.32, 11.08], [0.0, 1.44, 11.08], [2.03, 0.0, 11.08], [0.0, -0.0, 13.11], [2.04, 1.44, 13.12], [2.04, 4.31, 13.12], [0.0, 2.88, 13.11], [2.04, 2.88, 15.16], [0.0, 4.31, 15.15], [0.0, 1.44, 15.15], [2.04, -0.0, 15.15], [0.0, -0.0, 17.15], [2.04, 1.41, 17.21], [2.04, 4.35, 17.2], [0.0, 2.88, 17.21], [0.0, 2.88, 29.04], [2.04, 4.32, 29.04], [2.04, 2.88, 27.07], [0.0, 4.32, 27.07], [0.0, 2.88, 25.11], [2.04, 4.32, 25.11], [2.04, 2.88, 23.14], [0.0, 4.31, 23.14], [0.0, 2.88, 21.15], [2.04, 4.31, 21.17], [2.04, 2.88, 19.16], [0.0, 4.34, 19.21], [0.0, 5.75, 29.04], [2.04, 1.44, 29.04], [2.04, 5.75, 27.07], [0.0, 1.44, 27.07], [0.0, 5.75, 25.11], [2.04, 1.44, 25.11], [2.04, 5.75, 23.13], [0.0, 1.44, 23.14], [0.0, 5.75, 21.15], [2.04, 1.44, 21.17], [2.04, 5.75, 19.18], [0.0, 1.41, 19.21]], "largest_force_eV_per_A": 0.035}, "run_times": ["structure search with the learned potential PET-MAD and D3 (48 atoms): 86 s on 16 vCPUs (AMD EPYC).", "r²SCAN+rVV10 relaxation of a slab in our DFT code, 3 runs (24 to 48 atoms): 94 to 465 s each on 16 vCPUs (AMD EPYC, Intel Xeon).", "r²SCAN+rVV10 single point of a slab in our DFT code, 3 runs (24 to 48 atoms): 32 to 243 s each on 16 vCPUs (AMD EPYC, Intel Xeon)."]}